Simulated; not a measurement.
{"series": "Guests making the same hops into vacancies of amorphous Ir₄₅Ta₅₅, in which only the guest changes", "guest": "Nb", "host": "amorphous Ir₄₅Ta₅₅", "what": "One Nb atom on a site of Ir or Ta, hopping into a vacancy of that site's element beside it. A real glass needn't diffuse by vacancies, which can close up, above all when it's warm.", "method": "Plane-wave PAW DFT in our DFT code, in neutral cells at the host's own lattice, with a Gaussian smearing of 0.1 eV and no vibrational terms. r²SCAN relaxed the atoms to about 0.025 eV/Å, and ran climbing-image elastic bands to 0.06, at the one k-point (¼, ¼, ¼) and without the program's default test that a top has only one unstable direction. Its energies are single points with a search for lower electronic states, on a shifted 2×2×2 mesh, with a smooth cutoff centred on 570 eV, and are extrapolated to no smearing. PBEsol and RPBE have the same structures, scaled to the host's volume in that functional, with no relaxation or search of their own, so a very low barrier can come out negative. They start from r²SCAN's state, or for a foreign guest from V to Ni afresh, with a moment on it.", "search": "The learned potential PET-MAD-S 1.6 tried 24 random vacancies, each with up to three of its nearest like atoms. 20 stayed open at both ends of a hop with a barrier, and each took its easiest such hop. r²SCAN ran 12 of them for the host's own atom, and these are among those that it confirmed. So they aren't a fair sample of all its sites, and probably favour that atom over a guest. A guest starts from that atom's band. The potential also relaxed three bowed paths for it, and r²SCAN ran the lowest that went another way, if that was about as low. Other neighbours' hops, and the vacancy's way back round the guest, weren't tried.", "definitions": "The substitution energy is that of exchanging a host atom for the guest, with both elements as reservoirs. It and the binding count from any lower state to which the host relaxed once its atom was put back (host_settled_by_eV). A vacancy's formation energy is against its own element too. The binding is positive where the guest makes the vacancy cheaper to form. The barrier is the path's top over its start. The activation over the host's own atom is the guest's barrier, less that atom's on the same hop and less the binding. An element's reference is its crystal, relaxed in each functional: body-centred cubic Nb; face-centred cubic Ir; body-centred cubic Ta. A rate is (kT/h) exp(−barrier/kT), with that prefactor assumed, for a guest that is already at the start. It ignores the hop back, and so is no rate of diffusion. Neighbours lie within 0.45 Å of the sum of the two covalent radii. Charges and volumes are Bader's, and are null where the program warned of unstable basins at or beside the guest, and for Be, whose charges proved erratic. Moments are Hirshfeld's, and in a host that is otherwise no magnet a small one on the cell alone may be an artefact. atoms_near lists those within 3.6 Å of the guest, by their x, y and z from it in Å. band is at the one k-point, and gives each image's distance of the guest from its start in Å, and its energy in eV. Of the other bands, an unfinished one was usually stopped as too high, so its top is no saddle, and one to no well ends under 0.05 eV below its top. band's_warnings are the program's own codes. estimated_change_at_a_relaxed_volume_eV comes from the pressures and the bulk modulus, and isn't included in any value.", "lab_check": "This missed its check. In 14 cases in glasses of metals alone, changes between guests in the main method's mean activation over the host's own atom were set against those in measured activation energies of diffusion (Hahn et al., 1987; Dörner and Mehrer, 1991; Sharma et al., 1994; Faupel et al., 2003). They were off by a mean of 0.28 eV, or 99% of their measured size, and 3 of the 6 over 0.3 eV had the right sign. No barrier, binding, substitution energy or vacancy's energy was checked by itself.", "known_errors": "Sites differ, and one guest's barriers in one host scatter by a median 60% of their mean. A missed path leaves a barrier too high. Twice as many bowed paths from another seed moved 48 barriers by a mean of 0.000 eV (0.0% of their mean size). Going from the one k-point to the mesh moved 1309 barriers of voids and vacancies by a mean of 0.05 eV (5% of their mean size), and a 3×3×3 mesh then moved 16 voids' barriers by a mean of 0.02 eV (1% of their mean size). VASP's r²SCAN, on the same structures, differed from 23 barriers by a mean of 0.005 eV (0.5% of their mean size). The test of a top's order left 13 voids' barriers unchanged, 12 of them in metallic glasses. Three more, in trial cells of nitrides, gave no comparison, as the repeat found a lower start. No larger cell was tried.", "the_host": {"cells": "3 periodic cells with no surface, chosen from four or five for a low energy and no strong Bragg peak, though so small a cell can be partly ordered or demixed. Learned potentials quenched them from the melt (NEP89, under 1 GPa, at about 40 and 100 K/ps; PET-MAD-S 1.6 at about 70 K/ps). The learned PET-MAD-S 1.6 annealed each briefly and kept whichever of 630 or more local disturbances, swaps of unlike atoms among them, lowered it, and r²SCAN relaxed it to about zero stress. Such a glass can still settle further, and a deposited film can be more porous, less pure or crystalline.", "atoms_in_a_cell": {"Ir": 45, "Ta": 55}, "in_r²SCAN_without_spin": {"density_g_cm3": 18.39, "one_cell's_rough_bulk_modulus_GPa": 260, "states_at_the_Fermi_level_per_eV_and_atom": 0.63, "mean_Bader_charges_e": {"Ir": -1.43, "Ta": 1.17}}}, "over_the_hops": {"on_Ir_sites": {"substitution_energy_eV": {"count": 2, "mean": {"r²SCAN": 1.09, "PBEsol": 0.94, "RPBE": 0.97}, "r²SCAN's_range": [0.96, 1.23], "r²SCAN's_standard_error": 0.14, "methods'_agreement_beyond_0.05_eV": {"on_each_member's_sign": {"agree": 2, "disagree": 0}, "on_each_pair's_order": {"agree": 1, "disagree": 0}}}, "binding_to_the_vacancy_eV": {"count": 1, "mean": {"r²SCAN": -0.1, "PBEsol": -0.11, "RPBE": -0.14}, "methods'_agreement_beyond_0.05_eV": {"on_each_member's_sign": {"agree": 1, "disagree": 0}}}, "barrier_eV": {"count": 1, "mean": {"r²SCAN": 0.15, "PBEsol": 0.18, "RPBE": 0.18}, "methods'_agreement_beyond_0.05_eV": {"on_each_member's_sign": {"agree": 1, "disagree": 0}}}, "activation_over_the_host's_own_atom_eV": {"count": 1, "mean": {"r²SCAN": -0.56, "PBEsol": -0.55, "RPBE": -0.45}, "methods'_agreement_beyond_0.05_eV": {"on_each_member's_sign": {"agree": 1, "disagree": 0}}}}, "on_Ta_sites": {"substitution_energy_eV": {"count": 2, "mean": {"r²SCAN": 0.13, "PBEsol": 0.11, "RPBE": 0.11}, "r²SCAN's_range": [0.12, 0.14], "r²SCAN's_standard_error": 0.01, "methods'_agreement_beyond_0.05_eV": {"on_each_member's_sign": {"agree": 2, "disagree": 0}, "on_each_pair's_order": {"agree": 0, "disagree": 0, "too_close_to_tell": 1}}}, "binding_to_the_vacancy_eV": {"count": 2, "mean": {"r²SCAN": 0.09, "PBEsol": 0.06, "RPBE": 0.05}, "r²SCAN's_range": [0.04, 0.14], "r²SCAN's_standard_error": 0.05, "methods'_agreement_beyond_0.05_eV": {"on_each_member's_sign": {"agree": 1, "disagree": 0, "too_close_to_tell": 1}, "on_each_pair's_order": {"agree": 1, "disagree": 0}}}, "barrier_eV": {"count": 2, "mean": {"r²SCAN": 0.46, "PBEsol": 0.38, "RPBE": 0.44}, "r²SCAN's_range": [0.2, 0.72], "r²SCAN's_standard_error": 0.26, "methods'_agreement_beyond_0.05_eV": {"on_each_member's_sign": {"agree": 2, "disagree": 0}, "on_each_pair's_order": {"agree": 1, "disagree": 0}}}, "activation_over_the_host's_own_atom_eV": {"count": 2, "mean": {"r²SCAN": -0.18, "PBEsol": -0.13, "RPBE": -0.12}, "r²SCAN's_range": [-0.23, -0.12], "r²SCAN's_standard_error": 0.06, "methods'_agreement_beyond_0.05_eV": {"on_each_member's_sign": {"agree": 2, "disagree": 0}, "on_each_pair's_order": {"agree": 1, "disagree": 0}}}}}, "hops": [{"hop": 1, "cell": 1, "between_sites_of": "Ta", "barrier_eV": {"r²SCAN": 0.2, "PBEsol": 0.13, "RPBE": 0.18}, "end_over_start_eV": {"r²SCAN": -0.37, "PBEsol": -0.44, "RPBE": -0.34}, "substitution_energy_eV": {"r²SCAN": 0.14, "PBEsol": 0.12, "RPBE": 0.12}, "binding_to_the_vacancy_eV": {"r²SCAN": 0.14, "PBEsol": 0.1, "RPBE": 0.09}, "activation_over_the_host's_own_atom_eV": {"r²SCAN": -0.23, "PBEsol": -0.19, "RPBE": -0.18}, "barrier_of_the_host's_own_atom_eV": {"r²SCAN": 0.3, "PBEsol": 0.21, "RPBE": 0.27}, "vacancy's_formation_energy_with_no_guest_eV": {"r²SCAN": 1.76, "PBEsol": 1.9, "RPBE": 1.63}, "log10_of_the_hop's_rate_per_s": {"100 °C": {"r²SCAN": 10.1, "PBEsol": 11.2, "RPBE": 10.5, "spread": 1.1}, "400 °C": {"r²SCAN": 11.6, "PBEsol": 12.2, "RPBE": 11.8, "spread": 0.6}}, "in_r²SCAN": {"with_no_vacancy": {"distance_from_the_site_Å": 0.0, "neighbours": {"Ir": {"count": 6, "shortest_Å": 2.59, "mean_Å": 2.76}, "Ta": {"count": 6, "shortest_Å": 2.67, "mean_Å": 2.95}}, "charge_e": 0.95, "volume_Å³": 13.2, "moment_μB": 0.0}, "at_the_start": {"neighbours": {"Ir": {"count": 6, "shortest_Å": 2.6, "mean_Å": 2.84}, "Ta": {"count": 6, "shortest_Å": 2.84, "mean_Å": 3.22}}, "charge_e": 1.15, "volume_Å³": 15.2, "moment_μB": 0.0, "atoms_near": "Ir 1.28 1.74 -1.45; Ir -0.45 1.72 2.04; Ir -0.27 -0.89 2.67; Ta -1.55 -2.23 0.83; Ir 1.36 -2.48 -0.64; Ta 2.84 -0.11 -0.68; Ta -2.78 0.46 0.79; Ir -1.30 2.56 -0.55; Ir 2.12 2.01 1.02; Ta -1.04 -2.68 -1.94; Ta 2.44 -0.03 2.48; Ir -3.10 -1.28 -1.22"}, "at_the_top": {"neighbours": {"Ir": {"count": 8, "shortest_Å": 2.55, "mean_Å": 3.08}, "Ta": {"count": 4, "shortest_Å": 2.8, "mean_Å": 3.01}}, "charge_e": 1.18, "volume_Å³": 15.4, "moment_μB": 0.0, "atoms_near": "Ir 1.45 1.97 -0.71; Ir 1.72 -2.05 0.08; Ta -1.19 -2.06 1.48; Ir -1.06 2.69 0.08; Ta -2.52 0.58 1.48; Ta -0.72 -2.64 -1.32; Ir -2.79 -1.16 -0.60; Ir -0.15 1.77 2.59; Ta 3.22 0.23 -0.03; Ir -0.32 2.19 -2.60; Ir 0.10 -0.81 3.32; Ir -2.83 1.38 -1.53"}, "moving_most_across_the_top": "the guest", "at_the_end": {"neighbours": {"Ir": {"count": 8, "shortest_Å": 2.54, "mean_Å": 2.94}, "Ta": {"count": 5, "shortest_Å": 2.9, "mean_Å": 3.2}}, "charge_e": 1.32, "volume_Å³": 14.5, "moment_μB": 0.0}, "jump_Å": 1.54, "neighbours_left_behind": 5, "other_atoms_that_moved_over_1_Å": [], "band": [[0.0, 0.0], [0.1, 0.02], [0.3, 0.07], [0.7, 0.22], [1.1, -0.05], [1.4, -0.33], [1.5, -0.37]], "moved_with_spin": false, "rise_in_the_cell's_pressure_from_start_to_top_GPa": -0.36, "estimated_change_at_a_relaxed_volume_eV": {"barrier": -0.03}}}, {"hop": 2, "cell": 1, "between_sites_of": "Ta", "barrier_eV": {"r²SCAN": 0.72, "PBEsol": 0.63, "RPBE": 0.7}, "end_over_start_eV": {"r²SCAN": -0.01, "PBEsol": -0.06, "RPBE": 0.04}, "substitution_energy_eV": {"r²SCAN": 0.12, "PBEsol": 0.1, "RPBE": 0.1}, "binding_to_the_vacancy_eV": {"r²SCAN": 0.04, "PBEsol": 0.02, "RPBE": 0.02}, "activation_over_the_host's_own_atom_eV": {"r²SCAN": -0.12, "PBEsol": -0.07, "RPBE": -0.07}, "barrier_of_the_host's_own_atom_eV": {"r²SCAN": 0.8, "PBEsol": 0.68, "RPBE": 0.75}, "vacancy's_formation_energy_with_no_guest_eV": {"r²SCAN": 2.48, "PBEsol": 2.58, "RPBE": 2.29}, "log10_of_the_hop's_rate_per_s": {"100 °C": {"r²SCAN": 3.2, "PBEsol": 4.4, "RPBE": 3.5, "spread": 1.2}, "400 °C": {"r²SCAN": 7.8, "PBEsol": 8.4, "RPBE": 7.9, "spread": 0.6}}, "in_r²SCAN": {"with_no_vacancy": {"distance_from_the_site_Å": 0.0, "neighbours": {"Ir": {"count": 4, "shortest_Å": 2.69, "mean_Å": 2.78}, "Ta": {"count": 8, "shortest_Å": 2.73, "mean_Å": 2.91}}, "charge_e": 0.6, "volume_Å³": 14.5, "moment_μB": 0.0}, "at_the_start": {"neighbours": {"Ir": {"count": 4, "shortest_Å": 2.68, "mean_Å": 2.77}, "Ta": {"count": 8, "shortest_Å": 2.76, "mean_Å": 3.08}}, "charge_e": 0.92, "volume_Å³": 15.5, "moment_μB": 0.0, "atoms_near": "Ir 2.14 -0.67 -1.48; Ir -0.54 -0.95 2.47; Ta -1.87 1.66 -1.18; Ta 1.98 -1.58 1.24; Ir -1.24 1.80 1.83; Ir -0.41 -0.47 -2.80; Ta 0.62 2.89 0.48; Ta 2.75 1.18 0.35; Ta -2.88 -0.05 1.08; Ta 1.04 1.93 -2.23; Ta 1.34 0.95 2.82; Ta -2.89 -1.20 -1.76"}, "at_the_top": {"neighbours": {"Ir": {"count": 5, "shortest_Å": 2.62, "mean_Å": 2.89}, "Ta": {"count": 8, "shortest_Å": 2.91, "mean_Å": 3.37}}, "charge_e": 1.13, "volume_Å³": 15.9, "moment_μB": 0.0, "atoms_near": "Ir -0.20 -0.05 2.61; Ir 2.39 0.21 -1.19; Ir -0.13 0.47 -2.70; Ta 2.40 -0.69 1.49; Ta -2.57 0.85 1.22; Ir 1.38 -2.64 -0.09; Ta -1.47 2.51 -0.98; Ta -2.62 -0.30 -1.60; Ir -0.89 2.66 1.99"}, "moving_most_across_the_top": "the guest", "at_the_end": {"neighbours": {"Ir": {"count": 7, "shortest_Å": 2.66, "mean_Å": 3.01}, "Ta": {"count": 8, "shortest_Å": 2.93, "mean_Å": 3.26}}, "charge_e": 1.18, "volume_Å³": 15.3, "moment_μB": 0.0}, "jump_Å": 2.06, "neighbours_left_behind": 5, "other_atoms_that_moved_over_1_Å": [], "band": [[0.0, 0.0], [0.4, 0.3], [1.0, 0.65], [1.4, 0.45], [1.8, 0.14], [2.0, 0.0], [2.1, -0.05]], "moved_with_spin": false, "rise_in_the_cell's_pressure_from_start_to_top_GPa": -0.45, "estimated_change_at_a_relaxed_volume_eV": {"barrier": -0.02}}}, {"hop": 3, "cell": 2, "between_sites_of": "Ir", "no_barrier": "Beside this guest, a host atom (Ta) moved into the vacancy, so the guest doesn't make this hop.", "no_binding": "The vacancy didn't stay open beside this guest.", "substitution_energy_eV": {"r²SCAN": 1.23, "PBEsol": 1.04, "RPBE": 1.09}, "barrier_of_the_host's_own_atom_eV": {"r²SCAN": 1.31, "PBEsol": 1.44, "RPBE": 1.19}, "vacancy's_formation_energy_with_no_guest_eV": {"r²SCAN": 3.1, "PBEsol": 3.02, "RPBE": 2.92}, "in_r²SCAN": {"with_no_vacancy": {"distance_from_the_site_Å": 0.2, "neighbours": {"Ir": {"count": 6, "shortest_Å": 2.62, "mean_Å": 2.8}, "Ta": {"count": 7, "shortest_Å": 2.76, "mean_Å": 2.95}}, "charge_e": 0.81, "volume_Å³": 13.5, "moment_μB": 0.0}, "at_the_start": {"neighbours": {"Ir": {"count": 5, "shortest_Å": 2.65, "mean_Å": 2.85}, "Ta": {"count": 8, "shortest_Å": 2.7, "mean_Å": 2.98}}, "charge_e": 0.59, "volume_Å³": 14.5, "moment_μB": 0.0, "atoms_near": "Ir 1.10 2.35 0.52; Ta 2.50 -0.79 0.63; Ta -1.03 -0.81 -2.40; Ir -1.98 -1.92 0.31; Ir -0.07 -1.91 2.04; Ta 0.74 0.51 2.67; Ta -2.80 0.52 -0.24; Ta 0.51 -2.83 -0.45; Ta 0.92 1.68 -2.20; Ir -1.34 1.93 1.83; Ir -1.25 2.61 -0.89; Ta 2.15 -1.08 -2.16"}}}, {"hop": 4, "cell": 3, "between_sites_of": "Ir", "doubts": ["Some of these results are doubtful; see the notes after them."], "barrier_eV": {"r²SCAN": 0.15, "PBEsol": 0.18, "RPBE": 0.18}, "end_over_start_eV": {"r²SCAN": 0.17, "PBEsol": 0.21, "RPBE": 0.2}, "substitution_energy_eV": {"r²SCAN": 0.96, "PBEsol": 0.84, "RPBE": 0.85}, "binding_to_the_vacancy_eV": {"r²SCAN": -0.1, "PBEsol": -0.11, "RPBE": -0.14}, "activation_over_the_host's_own_atom_eV": {"r²SCAN": -0.56, "PBEsol": -0.55, "RPBE": -0.45}, "barrier_of_the_host's_own_atom_eV": {"r²SCAN": 0.81, "PBEsol": 0.84, "RPBE": 0.77}, "vacancy's_formation_energy_with_no_guest_eV": {"r²SCAN": 2.31, "PBEsol": 2.32, "RPBE": 2.15}, "log10_of_the_hop's_rate_per_s": {"100 °C": {"r²SCAN": 10.8, "PBEsol": 10.4, "RPBE": 10.5, "spread": 0.4}, "400 °C": {"r²SCAN": 12.0, "PBEsol": 11.8, "RPBE": 11.8, "spread": 0.2}}, "in_r²SCAN": {"with_no_vacancy": {"distance_from_the_site_Å": 0.4, "neighbours": {"Ir": {"count": 4, "shortest_Å": 2.57, "mean_Å": 2.74}, "Ta": {"count": 9, "shortest_Å": 2.74, "mean_Å": 3.1}}, "charge_e": 0.86, "volume_Å³": 14.4, "moment_μB": 0.0}, "at_the_start": {"neighbours": {"Ir": {"count": 3, "shortest_Å": 2.59, "mean_Å": 2.77}, "Ta": {"count": 9, "shortest_Å": 2.7, "mean_Å": 3.1}}, "charge_e": 0.77, "volume_Å³": 15.7, "moment_μB": 0.0, "atoms_near": "Ir -1.37 -1.12 -1.89; Ir -0.50 -0.42 2.61; Ta 1.51 1.40 1.75; Ta 0.21 1.22 -2.48; Ta -0.92 -2.66 0.64; Ta 2.95 -0.52 -0.07; Ta -2.33 1.54 -1.09; Ir 2.01 2.17 -0.75; Ta -1.32 2.08 1.81; Ta 1.68 -2.09 1.98; Ta -0.22 3.45 -0.35"}, "at_the_top": {"neighbours": {"Ir": {"count": 4, "shortest_Å": 2.5, "mean_Å": 2.97}, "Ta": {"count": 9, "shortest_Å": 2.71, "mean_Å": 3.19}}, "charge_e": 0.79, "volume_Å³": 16.2, "moment_μB": 0.0, "atoms_near": "Ir -1.82 -0.34 -1.68; Ta -1.40 -2.00 1.19; Ta 2.71 0.08 0.29; Ta -0.17 1.93 -2.12; Ta 1.13 1.77 2.08; Ir -0.94 0.29 2.83; Ta 1.35 -1.47 2.42; Ir 2.20 0.81 -2.16; Ir 1.52 2.79 -0.28; Ta 1.08 -3.31 0.06; Ta -0.81 -2.80 -2.01"}, "moving_most_across_the_top": "the guest", "at_the_end": {"neighbours": {"Ir": {"count": 4, "shortest_Å": 2.51, "mean_Å": 2.98}, "Ta": {"count": 9, "shortest_Å": 2.69, "mean_Å": 3.16}}, "charge_e": 0.77, "volume_Å³": 16.2, "moment_μB": 0.0}, "jump_Å": 1.03, "neighbours_left_behind": 3, "other_atoms_that_moved_over_1_Å": [], "band": [[0.0, 0.0], [0.2, 0.01], [0.3, 0.03], [0.5, 0.04], [0.6, 0.06], [0.9, 0.08], [1.0, 0.07]], "moved_with_spin": false, "rise_in_the_cell's_pressure_from_start_to_top_GPa": 0.12, "estimated_change_at_a_relaxed_volume_eV": {"barrier": 0.0}}, "notes_on_the_results": {"doubts": ["The end lies under 0.05 eV below the top, on the band or in the single points, so the guest may fall straight back.", "At the end, the guest lies over 1 Å from its place in the hop of the host's own atom."]}}], "run_times": ["r²SCAN relaxations and elastic bands in our DFT code, for a hop into a vacancy, 3 runs (99 atoms): 33 to 50 s each on one H200.", "searches for lower electronic states, and single points in r²SCAN, PBEsol and RPBE, in our DFT code, 6 runs (99 to 100 atoms): 58 to 162 s each on one H200.", "a search for paths on the learned potential PET-MAD-S 1.6, 4 runs (99 atoms): 380 to 876 s each on 4 vCPUs (AMD EPYC, Intel Xeon).", "r²SCAN relaxations and elastic bands in our DFT code, for a hop into a vacancy, 5 runs (99 atoms): 33 to 129 s each on one H100.", "searches for lower electronic states, and single points in r²SCAN, PBEsol and RPBE, in our DFT code, 9 runs (99 to 100 atoms): 58 to 183 s each on one H100.", "r²SCAN relaxations in our DFT code, of a guest on the host's site, 4 runs (100 atoms): 260 to 610 s each on 8 vCPUs (AMD EPYC 9755).", "r²SCAN relaxation of an element's crystal in our DFT code, 3 runs (1 atoms): 9 to 24 s each on 8 vCPUs (AMD EPYC).", "PBEsol relaxation of an element's crystal in our DFT code, 3 runs (1 atoms): 7 to 16 s each on 8 vCPUs (AMD EPYC).", "RPBE relaxation of an element's crystal in our DFT code, 3 runs (1 atoms): 7 to 20 s each on 8 vCPUs (AMD EPYC)."]}